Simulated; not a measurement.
{"defect": "a vacancy of O", "place": "0.8 Å into the orthorhombic Hf₀.₅Zr₀.₅O₂ from interface 1, orthorhombic Hf₀.₅Zr₀.₅O₂(100) under amorphous Al₂O₃", "stack": "orthorhombic Hf₀.₅Zr₀.₅O₂(100) on amorphous Al₂O₃", "series": ["the vacancy at site 137 in a stack of orthorhombic Hf₀.₅Zr₀.₅O₂(100) on amorphous Al₂O₃, and in stacks of the same bonding, by the share of Zr among Hf and Zr", "the O vacancy in a stack of orthorhombic Hf₀.₅Zr₀.₅O₂(100) on amorphous Al₂O₃, by its depth at interface 1, orthorhombic Hf₀.₅Zr₀.₅O₂(100) under amorphous Al₂O₃"], "model": "The clean cell has 285 atoms and is 11.3 × 11.3 Å in the plane. It repeats 13 Å of orthorhombic Hf₀.₅Zr₀.₅O₂ and 11 Å of amorphous Al₂O₃, with no vacuum. The periodic stack has 13 Å of orthorhombic Hf₀.₅Zr₀.₅O₂(100), at its own lattice, and 11 Å of amorphous Al₂O₃, with two abrupt interfaces and no hydrogen. The crystal's longest axis is normal to the interfaces, so it is polarised along them, and not across them. The glass was melted and quenched between the crystal's faces, with springs to keep the crystal whole, on the learned potential NEP89, and then annealed on the learned potential PET-MAD, while a restraint kept the layers from polarising along the normal. This one was chosen from 8 that r²SCAN relaxed, by their energies, gaps, built-in fields and odd coordinations. It was made with Hf, of which Zr then replaced half, in an ordered pattern. r²SCAN aged it by keeping whichever of 322 local disturbances lowered it, and relaxed its atoms and its period. The disorder of so small a cell leaves a built-in field of about 0.3 V/nm in the orthorhombic Hf₀.₅Zr₀.₅O₂, in r²SCAN. It is one model of many possible local structures.", "method": "Plane-wave PAW DFT in our DFT code, with waves that fade out about a cutoff of 510 eV and end at 561, the one k-point (¼, ¼, ¼) and 0.01 eV of Gaussian smearing. The meta-GGA r²SCAN and the screened hybrid HSE06 each relaxed all the atoms, at a fixed lattice. The learned potential PET-MAD, which knows no charge, relaxed 36 starts near this site and proposed 6 forms. Rough neutral single points, and then the relaxed states' orbitals, suggested which charges could be stable with the Fermi level between about 0.0 and 5.8 eV on HSE06's scale below. No charge past ±4 was tried, nor past ±2 in a cell that differs from the clean one only by an O atom or an added H. r²SCAN relaxed the likeliest forms, and some that were built by rule, with the charge +2, +1 or 0. In each charge that it held, it also relaxed any new form among the lowest two that another learned potential found from those forms and 32 or more distortions. That search had two rounds, whose starts and forms are counted together, repeats included. The second had more and other distortions, and handed up to twice as many forms to r²SCAN. HSE06 relaxed the lowest of them and further starts, with the charge +2, +1 or 0. Each charge's lowest state was then solved again, in every functional, with a free spin and a search for lower electronic states. A charge counts only if it stays at the defect. Its periodic images are removed by this study's own solution of Komsa and Pasquarello's model, with a Gaussian charge and a fitted dipole between layers of calculated permittivity, lined up at the far atoms. As a check, HSE06 relaxed each state again in a cell of twice the area, without that search. A layer's band edges are calculated apart, in the same functional on a k-mesh, and lined up by the potential at its inner atoms. They are the bulk material's, and lack a thin layer's confinement, though a monolayer's are those of the lone sheet. A crystal's have r²SCAN's shift from spin–orbit coupling, which nothing else has, and a glass's lie in the tails of its bands. No energy has vibrations or temperature.", "known_errors": "Against 10 measured levels of dangling bonds at Si and SiC under SiO₂, HSE06 was 0.58 eV off on average (28% of the gap). That failed our check, as it did no better between like cases than predicting no change. On Si its +1/0 levels were on average 0.31 eV too low (28%), and its 0/−1 levels 0.13 eV too high (12%). On SiC those of a C adatom over a second-layer C, which may not be the measured centre, were 2.01 eV too high (62%). Against 46 measured levels of main-group defects in bulk crystals, placed in the middle of such stacks' channels, HSE06 gave a value for 43, and was 0.13 eV off on average (7% of the gap). That missed our marks, but beat predicting no change between like cases. Against 24 measured levels of transition metals placed likewise, HSE06 was 0.18 eV off on average (13% of the gap). That passed our check. Against 9 measured levels in insulators, which are less surely assigned, HSE06 gave a value for 7, and was 0.54 eV off on average (8% of the insulator's calculated gap), mostly too low. That missed our marks, but beat predicting no change between like cases. Against 36 measured valence offsets at insulators, HSE06 was 0.73 eV off on average (36% of their size), mostly too low. That missed our marks, but beat predicting no change between like cases. HSE06's isotropic hyperfine couplings were a median of 22% from 9 measured ones. That missed our marks, but beat predicting no change between like cases. A 4×4 k-mesh moved r²SCAN's formation energies of seven defects by up to 0.03 eV (about 1%) in a stack on Si that is 12 Å wide, and a Si vacancy's by 0.18 eV (about 5%) in one of 11 Å. The search for forms had one round unless the method says two, and it can miss a lower one, above all in a glass. After one round, a harder search put some charge over 0.1 eV lower in r²SCAN in 18 of 70 random defects, by 0.55 eV on average (19% of those formation energies) and up to 1.3. After two, a third round did so in 8 of 50 others, by 0.47 eV on average (23% of those formation energies) and up to 1.0. A state with fewer than two unpaired electrons had our DFT code's light search for lower electronic states, and its standard one lowered none of 180 such states. In 139 defects, VASP's r²SCAN levels on the same structures differed by 0.02 eV on average (0.8% of the first layer's HSE06 gap).", "notes": ["In HSE06 the valence band of amorphous Al₂O₃ reaches into the gap of orthorhombic Hf₀.₅Zr₀.₅O₂, to 0.32 eV, so a level or a Fermi level under that lies in that band."], "conventions": "Edges, levels and orbitals count from each functional's own valence edge of orthorhombic Hf₀.₅Zr₀.₅O₂, where that layer comes nearest to the defect. A formation energy has the Fermi level there, and exchanges atoms with O₂ molecules. Atoms keep their numbers in the clean stack. The near atoms' places count from the defect's centre, with z across the layers. Each is at its periodic image nearest that, so a bond may cross the cell's edge. An IAO charge is an atom's charge in our DFT code's intrinsic atomic orbitals. A distortion includes any shift of whole layers against each other, which so small a cell can exaggerate.", "the_site_in_the_clean_stack_in_HSE06": {"atoms": [{"atom": "O137", "bonds_angstrom": ["Al 1.844", "Zr 2.013", "Hf 2.089"], "bond_angles_degrees": [98.7, 107.8, 149.2], "iao_charge": -0.78}], "distances_between_its_neighbours_angstrom": [2.99, 3.12, 3.95]}, "band_edges_eV": {"HSE06": {"orthorhombic Hf₀.₅Zr₀.₅O₂": {"valence": 0.0, "conduction": 5.57}, "amorphous Al₂O₃": {"valence": 0.32, "conduction": 5.75}}, "HISS": {"orthorhombic Hf₀.₅Zr₀.₅O₂": {"valence": 0.0, "conduction": 6.44}, "amorphous Al₂O₃": {"valence": 0.31, "conduction": 6.82}}, "TASK": {"orthorhombic Hf₀.₅Zr₀.₅O₂": {"valence": 0.0, "conduction": 5.2}, "amorphous Al₂O₃": {"valence": 0.42, "conduction": 6.54}}, "r²SCAN": {"orthorhombic Hf₀.₅Zr₀.₅O₂": {"valence": 0.0, "conduction": 4.45}, "amorphous Al₂O₃": {"valence": 0.4, "conduction": 4.77}}, "G₀W₀ from HSE06, in the bulk crystal, on HSE06's scale, with no like correction to the defect's levels": {"known_error": "G₀W₀'s edges aren't shown to be better than the hybrids'. It has no vertex terms or vibrations, its gap of Si is 1.41 eV, or 26% over the 1.12 measured at room temperature, and a start from r²SCAN made seven crystals' gaps 6 to 15% narrower.", "orthorhombic Hf₀.₅Zr₀.₅O₂": {"valence": -0.77, "conduction": 5.62}}}, "lowest held charges as the Fermi level rises through the gap of orthorhombic Hf₀.₅Zr₀.₅O₂": {"HSE06": ["+2", "+1", "0"], "HISS": ["+2", "+1", "0"], "TASK": ["+2", "+1", "0"], "r²SCAN": ["+2", "+1", "0"]}, "charge_transition_levels": [{"charges": "+2/+1", "eV": {"HSE06": 4.49, "HISS": 5.18, "TASK": 4.02, "r²SCAN": 3.65}, "against orthorhombic Hf₀.₅Zr₀.₅O₂": {"in the gap": ["HSE06", "HISS", "TASK", "r²SCAN"]}, "in_HSE06": {"both_charges_can_be_the_lowest": true, "mass_weighted_distortion_angstrom_root_u": 4.3, "note": "The two charges differ in their bonds, so the distortion and any relaxation energy include that rebonding, which may have a barrier.", "from the edges of orthorhombic Hf₀.₅Zr₀.₅O₂, eV": {"over_valence": 4.49, "under_conduction": 1.08}, "from the edges of amorphous Al₂O₃, eV": {"over_valence": 4.17, "under_conduction": 1.26}, "at the fixed atoms of charge +2": {"vertical_level_eV": 5.66, "relaxation_energy_eV": 1.17}, "at the fixed atoms of charge +1": {"vertical_level_eV": 2.97, "relaxation_energy_eV": 1.52}, "eV in a cell of twice the area": 4.49}}, {"charges": "+1/0", "eV": {"HSE06": 4.63, "HISS": 5.34, "TASK": 4.27, "r²SCAN": 3.9}, "against orthorhombic Hf₀.₅Zr₀.₅O₂": {"in the gap": ["HSE06", "HISS", "TASK", "r²SCAN"]}, "in_HSE06": {"both_charges_can_be_the_lowest": true, "mass_weighted_distortion_angstrom_root_u": 3.9, "from the edges of orthorhombic Hf₀.₅Zr₀.₅O₂, eV": {"over_valence": 4.63, "under_conduction": 0.93}, "from the edges of amorphous Al₂O₃, eV": {"over_valence": 4.32, "under_conduction": 1.12}, "at the fixed atoms of charge +1": {"vertical_level_eV": 5.71, "relaxation_energy_eV": 1.08}, "at the fixed atoms of charge 0": {"vertical_level_eV": 3.34, "relaxation_energy_eV": 1.3}, "eV in a cell of twice the area": 4.63}}], "U = E(q+1) + E(q−1) − 2E(q), in eV, by q": {"+1": {"HSE06": 0.14, "HISS": 0.16, "TASK": 0.25, "r²SCAN": 0.25}}, "charge_states": [{"charge": "+2", "formation_energy_eV": {"HSE06": -2.74, "HISS": -3.69, "r²SCAN": -0.92}, "in_HSE06": {"net_spin_moment_mu_B": 0, "atoms": [{"atom": "Al180", "bonds_angstrom": {"O211": 1.737, "O253": 1.759, "O265": 1.782, "O237": 1.949, "O149": 1.985}, "iao_charge": 1.23, "iao_charge_in_the_clean_stack": 1.2}, {"atom": "Zr43", "bonds_angstrom": {"O104": 2.043, "O128": 2.056, "O265": 2.061, "O143": 2.076, "O99": 2.133, "O115": 2.134}, "iao_charge": 1.62, "iao_charge_in_the_clean_stack": 1.62}, {"atom": "Hf47", "bonds_angstrom": {"O130": 2.02, "O274": 2.051, "O110": 2.074, "O120": 2.08, "O253": 2.115, "O261": 2.128}, "iao_charge": 1.57, "iao_charge_in_the_clean_stack": 1.58}, {"atom": "Al188", "bonds_angstrom": {"O143": 1.811, "O146": 1.826, "O223": 1.872, "O219": 1.883, "O139": 1.912}, "iao_charge": 1.25, "iao_charge_in_the_clean_stack": 1.21}, {"atom": "O265", "bonds_angstrom": {"Al180": 1.782, "Zr43": 2.061, "Hf49": 2.267}, "bond_angles_degrees": [102.6, 107.0, 132.1], "iao_charge": -0.83, "iao_charge_in_the_clean_stack": -0.85}], "distances_across_the_defect_angstrom": {"Al180–Hf47": 3.25, "Al180–Zr43": 3.51, "Zr43–Hf47": 4.37}, "new_bonds_angstrom": {"Al153–O255": 2.21}, "broken_bonds_angstrom": {"Al188–O265": 2.59}, "largest_move_of_a_host_atom_angstrom": {"within 5 Å": 0.6, "beyond": 0.18}, "included_correction_for_periodic_images_eV": 0.2, "near_atoms_angstrom": {"O265": [-1.68, 0.72, 0.68], "Al180": [-0.25, 1.14, 1.64], "Zr43": [-1.98, -0.66, -0.83], "O130": [0.75, 1.85, -1.13], "Hf47": [2.19, 0.61, -0.43], "O99": [-0.43, -0.33, -2.27], "O237": [-0.02, -0.7, 2.24], "O253": [1.48, 1.36, 1.41], "O274": [2.24, -1.11, 0.67], "O120": [2.21, -0.95, -1.81], "Al192": [1.73, -1.09, 2.37], "O149": [-0.68, 2.97, 0.99], "O115": [-2.45, 1.2, -1.78], "O128": [-1.55, -2.65, -1.1], "Hf38": [-0.51, 1.68, -2.92], "Al155": [-1.48, -1.6, 2.79], "Hf49": [-2.46, 2.64, -0.24], "O211": [-0.75, 1.67, 3.22], "O143": [-3.67, -0.86, 0.35], "O261": [3.81, 1.24, 0.79], "O110": [3.45, 1.3, -1.93], "O104": [-3.46, -1.16, -2.15], "Al188": [-4.01, 0.25, 1.74], "O219": [-3.18, -0.96, 2.92], "O139": [-4.31, 1.65, 0.47], "O146": [-4.33, 1.59, 2.94], "O223": [5.64, -0.49, 2.19]}}, "change of HSE06's formation energy in a cell of twice the area, eV": 0.0}, {"charge": "+1", "formation_energy_eV": {"HSE06": 1.75, "HISS": 1.48, "r²SCAN": 2.74}, "in_HSE06": {"net_spin_moment_mu_B": 1, "atoms": [{"atom": "Al180", "bonds_angstrom": {"O211": 1.764, "O253": 1.785, "O265": 1.832, "O237": 1.947, "O149": 2.022}, "iao_charge": 1.06, "iao_charge_in_the_clean_stack": 1.2}, {"atom": "Zr43", "bonds_angstrom": {"O128": 2.077, "O143": 2.079, "O115": 2.111, "O104": 2.136, "O265": 2.184, "O99": 2.191}, "iao_charge": 1.51, "iao_charge_in_the_clean_stack": 1.62}, {"atom": "Hf47", "bonds_angstrom": {"O130": 2.04, "O274": 2.07, "O120": 2.08, "O253": 2.104, "O110": 2.149, "O261": 2.184}, "iao_charge": 1.47, "iao_charge_in_the_clean_stack": 1.58}], "distances_across_the_defect_angstrom": {"Al180–Hf47": 3.12, "Al180–Zr43": 3.25, "Zr43–Hf47": 4.11}, "largest_move_of_a_host_atom_angstrom": {"within 5 Å": 0.19, "beyond": 0.15}, "hirshfeld_spins": {"Zr43": 0.29, "Hf47": 0.22, "Al180": 0.15}, "hyperfine_couplings_MHz": [{"atom": "Zr43", "isotope": "Zr-91", "isotropic": -92.9, "principal_values": [-122.3, -83.4, -72.9]}, {"atom": "Hf47", "isotope": "Hf-177", "isotropic": 108.3, "principal_values": [100.5, 103.0, 121.4]}, {"atom": "Al180", "isotope": "Al-27", "isotropic": 67.8, "principal_values": [58.5, 58.6, 86.4]}, {"atom": "O237", "isotope": "O-17", "isotropic": -33.7, "principal_values": [-42.6, -29.3, -29.3]}], "localised_orbitals": [{"eV": 3.45, "spin": "up", "filling": 1.0, "share_on_the_near_atoms": 0.89, "largest_shares": {"Zr43": 0.23, "Hf47": 0.16, "Al180": 0.15, "O99": 0.07}}, {"eV": 5.46, "spin": "down", "filling": 0.0, "share_on_the_near_atoms": 0.71, "largest_shares": {"Zr43": 0.2, "Hf47": 0.14, "Al180": 0.09, "O99": 0.05}}], "included_correction_for_periodic_images_eV": 0.05, "near_atoms_angstrom": {"Al180": [-0.3, 1.05, 1.58], "Zr43": [-1.87, -0.6, -0.73], "Hf47": [2.05, 0.58, -0.41], "O265": [-2.0, 0.75, 0.98], "O237": [-0.02, -0.74, 2.29], "O99": [-0.45, -0.31, -2.37], "O130": [0.78, 1.95, -1.22], "O253": [1.45, 1.37, 1.45], "O274": [2.31, -1.14, 0.71], "O120": [2.18, -0.96, -1.8], "O149": [-0.71, 2.91, 0.89], "Al192": [1.74, -1.09, 2.38], "O115": [-2.38, 1.2, -1.69], "O128": [-1.53, -2.62, -1.08], "Hf38": [-0.51, 1.71, -2.92], "Al155": [-1.46, -1.65, 2.82], "O211": [-0.7, 1.68, 3.18], "O143": [-3.62, -0.92, 0.35], "O261": [3.76, 1.23, 0.78], "O110": [3.4, 1.28, -1.93], "O104": [-3.39, -1.12, -2.13]}}, "change of HSE06's formation energy in a cell of twice the area, eV": 0.0, "higher_forms_without_the_electronic_search": {"r²SCAN": [{"eV_higher": 1.43, "net_spin_moment_mu_B": 1, "broken_bonds_angstrom": {"Hf39–O128": 3.8}}]}}, {"charge": "0", "formation_energy_eV": {"HSE06": 6.38, "HISS": 6.83, "r²SCAN": 6.64}, "in_HSE06": {"net_spin_moment_mu_B": 0, "atoms": [{"atom": "Al180", "bonds_angstrom": {"O253": 1.81, "O211": 1.812, "O265": 1.858, "O237": 1.972, "O149": 2.15}, "iao_charge": 0.84, "iao_charge_in_the_clean_stack": 1.2}, {"atom": "Zr43", "bonds_angstrom": {"O128": 2.096, "O115": 2.101, "O143": 2.105, "O99": 2.196, "O265": 2.233, "O104": 2.295}, "iao_charge": 1.44, "iao_charge_in_the_clean_stack": 1.62}, {"atom": "Hf47", "bonds_angstrom": {"O130": 2.055, "O274": 2.084, "O253": 2.094, "O120": 2.096, "O110": 2.263, "O261": 2.279}, "iao_charge": 1.39, "iao_charge_in_the_clean_stack": 1.58}], "distances_across_the_defect_angstrom": {"Al180–Hf47": 2.91, "Al180–Zr43": 3.01, "Zr43–Hf47": 3.85}, "largest_move_of_a_host_atom_angstrom": {"within 5 Å": 0.14, "beyond": 0.05}, "localised_orbitals": [{"eV": 3.75, "spin": "both", "filling": 1.0, "share_on_the_near_atoms": 0.9, "largest_shares": {"Zr43": 0.23, "Al180": 0.21, "Hf47": 0.18, "O237": 0.05}}], "included_correction_for_periodic_images_eV": 0.0, "near_atoms_angstrom": {"Al180": [-0.28, 0.96, 1.48], "Zr43": [-1.76, -0.54, -0.66], "Hf47": [1.91, 0.56, -0.38], "O99": [-0.45, -0.28, -2.4], "O265": [-2.09, 0.84, 1.06], "O237": [-0.01, -0.78, 2.37], "O253": [1.48, 1.4, 1.49], "O130": [0.85, 2.05, -1.31], "O274": [2.35, -1.14, 0.74], "O120": [2.17, -0.97, -1.79], "O115": [-2.37, 1.21, -1.66], "Al192": [1.75, -1.1, 2.39], "O149": [-0.72, 2.97, 0.84], "O128": [-1.52, -2.58, -1.09], "Hf38": [-0.52, 1.74, -2.92], "O211": [-0.64, 1.66, 3.12], "Al155": [-1.45, -1.67, 2.85], "O143": [-3.55, -0.92, 0.38], "O261": [3.75, 1.23, 0.78], "O110": [3.39, 1.28, -1.94], "O104": [-3.45, -1.11, -2.11]}}, "change of HSE06's formation energy in a cell of twice the area, eV": 0.0, "higher_forms_without_the_electronic_search": {"r²SCAN": [{"eV_higher": 0.21, "net_spin_moment_mu_B": 0, "new_bonds_angstrom": {"Hf47–O99": 2.35}, "broken_bonds_angstrom": {"Hf47–O261": 2.96}}, {"eV_higher": 1.03, "net_spin_moment_mu_B": 0, "new_bonds_angstrom": {"Hf47–O99": 2.23}, "broken_bonds_angstrom": {"Al188–O265": 2.33}}]}}], "agreement_of_the_functionals": {"formation_energies_of_one_sign": "3 of 3"}, "run_times": ["r²SCAN relaxation in our DFT code, 8 runs (284 to 285 atoms): 149 to 637 s each on 16 vCPUs (AMD EPYC, Intel Xeon).", "search of the defect's forms with the learned potential PET-MAD, 2 runs (284 atoms): 278 to 351 s each on 16 vCPUs (AMD EPYC).", "r²SCAN single point with a search for lower states in our DFT code (285 atoms): 318 s on 16 vCPUs (AMD EPYC).", "r²SCAN rough single points on the proposed forms in our DFT code (284 atoms): 172 s on 16 vCPUs (AMD EPYC 9755).", "r²SCAN relaxation in our DFT code, 5 runs (284 to 285 atoms): 13 to 23 s each on one H100.", "relaxations with a learned potential, and not DFT, 6 runs (284 atoms): 8 to 35 s each on one shared H100.", "r²SCAN single point with a search for lower states in our DFT code, 3 runs (284 atoms): 16 to 26 s each on one H100.", "HSE06 relaxation in our DFT code (285 atoms): 685 s on 16 vCPUs (AMD EPYC).", "HSE06 single point with a search for lower states in our DFT code (285 atoms): 51 s on one H200.", "HSE06 relaxation in our DFT code, 7 runs (284 to 570 atoms): 20 to 103 s each on one H100.", "HSE06 single point with a search for lower states in our DFT code, 7 runs (284 atoms): 46 to 85 s each on one H100.", "HISS single point with a search for lower states in our DFT code, 3 runs (284 atoms): 62 to 79 s each on one H100.", "HISS single point with a search for lower states in our DFT code (285 atoms): 72 s on one H200.", "TASK single point with a search for lower states in our DFT code, 3 runs (284 atoms): 17 to 28 s each on one H100.", "TASK single point with a search for lower states in our DFT code (285 atoms): 287 s on 16 vCPUs (AMD EPYC)."]}